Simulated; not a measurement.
{"formula": "SrLu2S4", "space_group": "Pnma", "property": "electric field gradients and quadrupole couplings", "method": {"name": "r²SCAN", "program": "dft", "known_error": "In our tests on 74 crystals, 83 quadrupole couplings of various elements lay typically 10% from the measured ones, and within 25% four times in five, though small ones can be far off."}, "notes": ["The gradients are for atoms at rest. Vzz is the tensor's principal value of largest size. A coupling is the size of eQVzz/h, for the isotope's tabulated quadrupole moment Q (Stone, IAEA, INDC(NDS)-0833, 2021). A site's number counts its element's sites in the structure's order.", "Spin–orbit coupling is left out, which can move the gradients at and beside Lu. In our tests it moved some heavy elements' by next to nothing, and Bi's in Bi₂Se₃ by over half.", "The remaining notes are on the crystal's structure and ground state.", "The gap in r²SCAN is typically 20 to 30% too narrow, by our tests."], "caution": "Some of these results are doubtful; see the notes after them.", "values": {"sites": {"Sr": {"Vzz_1e21_V_per_m2": 0.44, "asymmetry": 0.67, "isotope": "87Sr", "quadrupole_coupling_size_MHz": 3.27, "highest_NQR_line_MHz": 0.524}, "Lu1": {"Vzz_1e21_V_per_m2": -5.64, "asymmetry": 0.95, "isotope": "175Lu", "quadrupole_coupling_size_MHz": 476, "highest_NQR_line_MHz": 92.1}, "Lu2": {"Vzz_1e21_V_per_m2": -2.05, "asymmetry": 0.79, "isotope": "175Lu", "quadrupole_coupling_size_MHz": 173, "highest_NQR_line_MHz": 34.7}, "S1": {"Vzz_1e21_V_per_m2": -1.53, "asymmetry": 0.78, "Vzz_axis": "at 26° to its shortest bond (to Lu)", "isotope": "33S", "quadrupole_coupling_size_MHz": 2.57, "highest_NQR_line_MHz": 1.41}, "S2": {"Vzz_1e21_V_per_m2": -1.19, "asymmetry": 0.01, "Vzz_axis": "at 14° to its shortest bond (to Lu)", "isotope": "33S", "quadrupole_coupling_size_MHz": 2.0, "highest_NQR_line_MHz": 1.0}, "S3": {"Vzz_1e21_V_per_m2": -1.44, "asymmetry": 0.1, "Vzz_axis": "towards a neighbouring Lu", "isotope": "33S", "quadrupole_coupling_size_MHz": 2.41, "highest_NQR_line_MHz": 1.21}, "S4": {"Vzz_1e21_V_per_m2": -1.77, "asymmetry": 0.26, "Vzz_axis": "along b", "isotope": "33S", "quadrupole_coupling_size_MHz": 2.96, "highest_NQR_line_MHz": 1.5}}}, "structure": {"cell": {"a": 11.923, "b": 3.907, "c": 14.097}, "sites": [["Sr", "4c", 0.2404, 0.25, 0.1637], ["Lu", "4c", 0.0625, 0.25, 0.3894], ["Lu", "4c", 0.0824, 0.25, 0.9006], ["S", "4c", 0.0877, 0.25, 0.5763], ["S", "4c", 0.2951, 0.25, 0.8323], ["S", "4c", 0.374, 0.25, 0.528], ["S", "4c", 0.4733, 0.25, 0.2842]], "relaxed_in": "r²SCAN", "starting_structure": "a calculated one from the Materials Project"}, "ground_state": {"method": "r²SCAN", "program": "dft", "energy_above_hull_meV_per_atom": 0, "magnetic_order": "none"}, "notes_on_the_results": {"notes": ["By Löwdin's projections, S1's p orbital along the axis of Vzz holds 1.61 electrons, and the two across it 1.59 each on average; S3's p orbital along the axis of Vzz holds 1.61 electrons, and the two across it 1.59 each on average; S4's p orbital along the axis of Vzz holds 1.62 electrons, and the two across it 1.59 each on average. These counts move charge from anions to cations, so they compare only between sites with like neighbours, and to about 0.03 electron. In our tests an imbalance of under 0.2 electron followed the gradient poorly.", "Where the asymmetry is near 1, Vzz's sign and axis say little."]}, "run_times": {"this_property": ["r²SCAN single point with electric field gradients (28 atoms, 56 k-points): 21 s on 16 vCPUs (AMD EPYC).", "r²SCAN single point (28 atoms, 56 k-points): 33 s on 16 vCPUs (AMD EPYC).", "Together these used 14 vCPU-minutes."]}}